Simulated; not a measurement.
{"formula": "Ba2LaTi3O9", "space_group": "Cmmm", "property": "vacancy", "of": {"defect": "Ba vacancy", "charge": 0}, "method": {"name": "r²SCAN+U (U = 1.4 eV on Ti) supercell, relaxed in a fixed cell", "program": "dft", "known_error": ""}, "notes": ["It is in a ferromagnetic supercell of 60 atoms that repeats every 9.7 Å.", "No start put an electron or a hole on a chosen atom, so a lower state in which one is trapped may have been missed.", "In the compound the chemical potential of Ba is at most its element's, and wherever it is lower, the vacancy costs less by as much.", "The remaining notes are on the crystal's structure and ground state.", "r²SCAN+U can choose the wrong magnetic order, or give one to a crystal that really has none."], "caution": "The crystal's structure or ground state is in some doubt; see the notes after the results.", "structure": {"cell": {"a": 5.636, "b": 16.887, "c": 3.971}, "sites": [["Ba", "4i", 0, 0.3325, 0], ["La", "2a", 0, 0, 0], ["Ti", "2c", 0.5, 0, 0.5], ["Ti", "4j", 0, 0.1663, 0.5], ["O", "2b", 0.5, 0, 0], ["O", "4f", 0.25, 0.25, 0.5], ["O", "4i", 0, 0.1593, 0], ["O", "8q", 0.2409, 0.0789, 0.5]], "relaxed_in": "r²SCAN+U (U = 1.4 eV on Ti)", "starting_structure": "a guess, made by putting other elements into another crystal's structure, and relaxing or resizing it with learned potentials"}, "values": {"formation_energy_with_its_atom_put_in_its_element_eV": 3.55, "the_same_with_no_atom_moved_eV": 4.41, "element_as": "bcc Ba (space group Im-3m)", "change_of_net_moment_muB": -2.1}, "ground_state": {"method": "r²SCAN+U", "program": "dft", "energy_above_hull_meV_per_atom": 0, "magnetic_order": "ferromagnetic"}, "notes_on_the_results": {"notes": ["Relaxing moves the nearest atoms: 12 O by 0.05 Å outwards on average.", "A learned potential (PET-OMat) gave DFT its first guess, and found no other low minimum by pushing the atoms around this vacancy.", "The remaining notes are on the crystal's structure and ground state.", "The ground state's Fermi level lies about 0.6 eV above a gap of about 2.5 eV, with 1 electron between them for every 15 atoms.", "The crystal comes out as a metal with its U, which suits insulators: a U favours moments, and an order of charges or orbitals that would open a gap can be missed."]}, "run_times": {"this_property": ["The learned potential PET-OMat, relaxations of a supercell with a vacancy (59 atoms, 1 defect position): 28 s on 16 vCPUs (Intel Xeon).", "r²SCAN+U relaxation in a fixed cell, 3 runs (3×3×3 k-mesh, spin-polarised): from 89 s (59 atoms, 4 steps) to 95 s (60 atoms, 5 steps) on 16 vCPUs (AMD EPYC), summing to 4.6 min.", "r²SCAN+U single point, 3 runs (spin-polarised): from 36 s (15 atoms, 768 k-points) to 5.5 min (59 atoms, 192 k-points) on 16 vCPUs (AMD EPYC), summing to 6.9 min.", "r²SCAN+U single point (15 atoms, 108 k-points, spin-polarised): 22 s on 4 vCPUs (AMD EPYC).", "Together these used 3.2 vCPU-hours.", "Its runs, timed or not, include those on the perfect crystal, but not any shared ones behind its element's energy."]}}